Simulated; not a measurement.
{"formula": "SrCrIn5", "space_group": "P4/mmm", "property": "Bader charges", "method": {"name": "r²SCAN, with Bader's analysis of the density", "program": "our DFT code", "known_error": "In our tests on over 100 crystals, our DFT code's and VASP's mean charges of an element differed by 0.01 e in the median, and by about 0.3 e at most, in perchlorates, where our DFT code's match a calculation with all the electrons."}, "notes": ["Sites are numbered by element in the order of the structure's list, and are given only where an element's atoms differ by 0.05 e or more.", "A Bader charge is not an oxidation state: in a salt it's usually smaller, and in an alloy it also counts how the atoms share the space.", "Our own script averages the atoms' charges, and gives any maximum of the density on a bond between two like atoms of a non-metal or metalloid to those atoms.", "Electrons between the atoms, as in an electride, count as an atom's unless the density has a maximum there.", "The remaining notes are on the crystal's structure and ground state.", "r²SCAN puts the magnetic metals Cr, Fe and Co too low in energy beside many of their compounds, so one that has been made can seem unstable, most of all where that element is among its competing phases.", "r²SCAN can give a metal moments that are too large, or that the real one lacks, and can choose the wrong order."], "values": {"mean_charges_e": {"Sr": 1.25, "Cr": 0.33, "In": -0.32}, "charges_of_unlike_sites_e": {"In1": -0.38, "In2": -0.3}, "mean_basin_volumes_Å3": {"Sr": 18.9, "Cr": 16.3, "In": 29.2}}, "structure": {"cell": {"a": 4.842, "c": 7.731}, "sites": [["Sr", "1a", 0, 0, 0], ["Cr", "1b", 0, 0, 0.5], ["In", "1c", 0.5, 0.5, 0], ["In", "4i", 0, 0.5, 0.3028]], "relaxed_in": "r²SCAN", "starting_structure": "a guess, made by putting other elements into a known structure and scaling its cell"}, "ground_state": {"method": "r²SCAN", "program": "our DFT code", "energy_above_hull_meV_per_atom": 81, "magnetic_order": "ferromagnetic"}, "run_times": {"this_property": ["Our DFT code, r²SCAN single point with Bader charges (7 atoms, 512 k-points, spin-polarised): 67 s on 4 vCPUs (AMD EPYC)."]}}